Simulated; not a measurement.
{"series": "on bare β-Si₃N₄(0001): TiL₄ dissociates at its bond to L", "what_changes": "the ligand L", "about": "These values are gathered from the members' own records, and the series may have further members that aren't given here. A pair of members is compared in the methods that have both. The methods disagree on it if two put it in opposite orders, each by more than any stated margin, and it's otherwise too close to tell if one is within that margin. Signs are counted likewise. A percentage is null where the mean size is within the margin. Agreement between methods doesn't show that they're right.", "quantities": [{"quantity": "the adsorption energy, in eV", "methods_and_checks": ["Plane-wave PAW DFT on slabs in VASP 6.6.1, with no zero-point terms. A learned potential proposed the structures, r²SCAN+rVV10 converged them, and any other method is a single point on those. This sort of step missed our check against measurements. Against 2 measured activation energies of water's and methanol's sticking on Si(001), with zero-point terms added, r²SCAN+rVV10 was off by 0.45 eV on average (123% of their mean size), and too low in each. On the same structures the error was 0.27 eV (74%) in HSE06-D3(BJ), 0.33 eV (92%) in rev-vdW-DF2, 0.15 eV (40%) in RPBE. An apparent activation energy of sticking is only a rough measure of the saddle's energy from the gas. No precursor was checked. These checks, and any counts of repeated searches, are from calculations in our DFT code, another code. On our DFT code's structures for 81 cases, VASP's barriers and energies differed from that code's by a mean 0.016 eV in r²SCAN+rVV10 (1.4% of their mean size), by 0.009 eV or less in HSE06-D3(BJ) and RPBE (under 1%), and by 0.031 eV in rev-vdW-DF2 (3%). In the 38 quickest of 64 cases that were repeated whole, r²SCAN+rVV10's values differed by a median 0.013 eV (1%). But three of those searches ended with another path or site, and had values up to fourfold, or 1.5 eV, apart. RPBE has no dispersion term, so can put a state that dispersion binds, as it does a large adsorbed molecule, far too high. The methods' agreement is therefore also counted without it."], "members": [{"member": "NMe₂", "note": "Its own record lists a doubt.", "r²SCAN+rVV10": -5.94, "HSE06-D3(BJ)": -6.21, "rev-vdW-DF2": -5.41, "RPBE": -2.3}, {"member": "OiPr", "r²SCAN+rVV10": -6.06, "HSE06-D3(BJ)": -6.26, "rev-vdW-DF2": -5.46, "RPBE": -2.3}], "agreement": {"margin": 0.03, "all methods but RPBE": {"on_each_member's_sign": {"agree": 2, "disagree": 0}, "on_each_pair's_order": {"agree": 1, "disagree": 0}}, "all methods": {"on_each_member's_sign": {"agree": 2, "disagree": 0}, "on_each_pair's_order": {"agree": 0, "disagree": 0, "too_close_to_tell": 1}}, "HSE06-D3(BJ) against r²SCAN+rVV10": {"on_each_member's_sign": {"agree": 2, "disagree": 0}, "on_each_pair's_order": {"agree": 1, "disagree": 0}, "mean_difference": -0.235, "mean_absolute_difference_as_percent_of_the_mean_size": 3.9, "mean_absolute_difference_in_changes_between_members_as_percent_of_their_mean_size": 58.3}, "rev-vdW-DF2 against r²SCAN+rVV10": {"on_each_member's_sign": {"agree": 2, "disagree": 0}, "on_each_pair's_order": {"agree": 1, "disagree": 0}, "mean_difference": 0.565, "mean_absolute_difference_as_percent_of_the_mean_size": 9.4, "mean_absolute_difference_in_changes_between_members_as_percent_of_their_mean_size": 58.3}, "RPBE against r²SCAN+rVV10": {"on_each_member's_sign": {"agree": 2, "disagree": 0}, "on_each_pair's_order": {"agree": 0, "disagree": 0, "too_close_to_tell": 1}, "mean_difference": 3.7, "mean_absolute_difference_as_percent_of_the_mean_size": 61.7, "mean_absolute_difference_in_changes_between_members_as_percent_of_their_mean_size": 100.0}}}]}